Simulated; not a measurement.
{"title": "XeF₂ breaking its Xe–F bond, on bare GaAs(110)", "sort": "an etchant's dissociation", "process": "chemical etching, by neutral molecules or atoms in a vacuum, with no ions, light or solvent", "equation": "the surface + XeF₂(g) → 2 F (each on 1 Ga) + Xe (near the surface, with no covalent bond to it)", "notation": "A star marks an atom that is bound to the rest of the solid, a dot a dangling bond, and (g) one molecule or atom in the gas.", "surface": "bare GaAs(110).", "molecules": ["XeF₂, xenon difluoride"], "series": [{"series": "A molecule breaks one of its bonds on a bare surface (the surface: bare GaAs(110))", "what_changes": "the etchant", "here": "XeF₂"}, {"series": "A molecule breaks one of its bonds on a bare surface (the etchant: XeF₂)", "what_changes": "the surface and its site", "here": "bare GaAs(110)"}], "method": {"slab": "The slab was cut from the bulk crystal, with 5 atomic layers and a bare, relaxed back. The lowest 2 are held. For this record DFT relaxed all but the 24 held atoms of the slab's 60 (Ga₃₀As₃₀), in a periodic cell of 11.98 by 11.30 Å at 90° (1.35 nm²) that is 27.5 Å high. The cell's sides and the held atoms' places were set beforehand, with our DFT code, another plane-wave PAW code.", "dft": "Plane-wave PAW DFT in VASP 6.6.1, with a cutoff of 500 eV, a 2×2 mesh of k-points shifted from Γ by 0.5 and 0.5 of a step, Gaussian smearing of 0.01 eV and a dipole correction. Each gas is one molecule in a box, at the same cutoff. The PAW datasets are VASP's As_GW, F_GW_new, Ga_d and Xe_GW, whose projectors are applied in real space on slabs. Structures were converged on r²SCAN+rVV10's own forces, to 0.045 eV/Å unless a doubt says otherwise, by our optimiser, in which a learned potential only chooses the next point. Each energy is then a single point from a fresh start, with its total moment held at a whole number. Where a closed shell on a slab had orbitals that polarise easily, or a narrow gap, a start with opposed moments was tried too, and a triplet if that won, if the gap was narrow or, in r²SCAN+rVV10, if one atom had filled and empty levels close together. A molecule with a small gap was tried at other total moments. Other methods began from r²SCAN+rVV10's moments, and on a slab kept an open shell's total. The lowest state is given, and that search can miss a lower one. The values in HSE06-D3(BJ), rev-vdW-DF2 and RPBE are such single points on r²SCAN+rVV10's structures, and not those methods' own minima or saddles. RPBE has no dispersion term, so can put a state that dispersion binds, as it does a large adsorbed molecule, far too high. Short launches in RPBE start each run, seed its spins, and print the charges of r²SCAN+rVV10's orbitals, which they then hold still. Their energies and forces, of which VASP can warn, aren't used. HSE06's exact exchange is on VASP's coarser grid (PRECFOCK = Fast), which by an estimate puts about 1% of such cases off by 0.02 to 0.05 eV, or over 10% of a small value.", "search": "Paths were searched with the potential PET-MAD (PET-MAD-S 1.6, learned from r²SCAN without spin), with D3(BJ) added. From 1 choice of reacting atoms it relaxed 80 poses with the bonds half made, tried to climb from 16 of them to saddles, and drove the bonds from 10 other starts, and found 10 paths, repeats included. One of the lowest paths was then tried in DFT. A lower path, or another reaction altogether, may exist. Any barrier between the gas and the path's start wasn't searched for in DFT. Beside those counts, a second search from 40 new starts, with another learned potential, offered DFT one further path. The lowest product was sought from poses of the whole gas, and then by 361 relaxations in another learned potential, with the fragments set down at random sites or as in like cases' products. DFT relaxed 4 of the forms that those searches gave. The times that are listed leave out those searches' runs on the potentials.", "zero_point_terms": "They are harmonic, from the vibrations of 7 atoms at and around the reacting bonds, with all the others held. DFT's are from central differences of 0.03 Å, which soften the turning of an X–H, so that a free H₂'s or HF's reads up to about 200i cm⁻¹. "}, "known_errors": ["This sort of step hasn't been checked against measurements. Where 17 saddles from the same search were set against experiments, mostly for small molecules on silicon and metals, r²SCAN+rVV10's energy from the gas was off by 0.38 eV on average (70% of their mean size), and too low in 16. These checks, and any counts of repeated searches, are from calculations in our DFT code, another code. The quickest 26 of 28 steps that were searched afresh in both codes had the same sort of outcome, though in one a search found only a part of the path. Their r²SCAN+rVV10 barriers and other energies differed by a mean 0.018 eV (under 2%), and by at most 0.05 eV but for two reaction energies (0.13 and 0.28 eV), whose searches probably found different products. The other 2 weren't compared.", "In a random 44 steps with a whole barrier, a harder search from another seed moved that by a mean 0.04 eV (3%), and lowered no highest saddle by over 0.05 eV, but in two it found only a barrier 0.3 or 0.5 eV (5 or 48%) higher. Of eight with a partial or stray path, it lowered one by 1.05 eV (75% of those barriers' mean). Of 11 with no barrier, it gave a saddle in one. ", "Energies are electronic ones, extrapolated to no smearing, with no zero-point, thermal or entropy terms and no spin–orbit coupling. They hold for this slab and coverage, and the slab's size wasn't varied for this case."], "reacting_bonds": {"mechanism_searched": "One Xe–F bond parts. The halves were drawn towards open atoms of the surface, but are free to end anywhere, or to part further.", "site_and_mechanism": "with only F drawn to Ga", "bonds_to_break": ["F62–Xe61"], "pairs_that_the_search_drew_together": ["Ga49–F62"]}, "outcome": "No barrier was found along this path. DFT followed it downhill to the reacted state. It starts 0.19 eV below the reactants apart, with the gas's nearest atom 3.5 Å from one of the surface's. The lowest product found with the same fragments as the path's end is F (on 1 As) + F (on 1 Ga) + Xe (near the surface, with no covalent bond to it). A separate search gave no usable product with just one of the gas's bonds parted.", "values": [{"quantity": "barrier from the path's start to its end", "definition": "No saddle was found, in r²SCAN+rVV10. The other methods didn't test that.", "eV": {"r²SCAN+rVV10": 0.0}}, {"quantity": "reaction energy", "definition": "The energy of the path's end less that of the reactants apart. It's negative where the step releases energy. The product is the minimum in which this path ends, and may not be the lowest.", "eV": {"r²SCAN+rVV10": -4.52, "HSE06-D3(BJ)": -4.32, "rev-vdW-DF2": -4.17, "RPBE": -3.55}, "agreement": "The slab's 3 methods with dispersion agree on the sign, and span 0.35 eV, or 8% of r²SCAN+rVV10's value. RPBE, without dispersion, has the same sign as r²SCAN+rVV10.", "zero_point_term_to_add_eV": {"r²SCAN+rVV10": 0.0}}, {"quantity": "reaction energy to the lowest product found", "definition": "The energy of splitting into the same fragments, to the lowest product of a separate search over sites and conformers, which a learned potential proposed and DFT relaxed. No path to that product was calculated. This case's series take this value. In it Xe61 is bonded to nothing; F62 is bonded to Ga49; F63 is bonded to As59.", "eV": {"r²SCAN+rVV10": -5.04, "HSE06-D3(BJ)": -5.18, "rev-vdW-DF2": -4.62, "RPBE": -4.07}, "agreement": "The slab's 3 methods with dispersion agree on the sign, and span 0.56 eV, or 11% of r²SCAN+rVV10's value. RPBE, without dispersion, has the same sign as r²SCAN+rVV10."}], "notes": ["HSE06-D3(BJ)'s values, and any that build on them, are less sure for the path's end, where r²SCAN+rVV10's gap is under 0.3 eV, since exact exchange on so few k-points can open a false gap."], "states": {"about": "All of these are r²SCAN+rVV10's, unless a key names another method. An atom's number is its place in the cell, and a bonded neighbour is any atom within about 1.3 times the sum of the covalent radii, which at a saddle can be a mere contact. Energies count from the surface before the step, with any arriving gas far away. An atom's moment is that within its Voronoi cell. A slab's gap and edges are those of the whole thin slab at its k-points, surface states and underside included, so they aren't the material's own. Those points omit Γ, so they can overstate even the slab's gap, and serve only to compare states. Where a molecule has no bound empty level, its LUMO is a state of its box. The dipole is the whole cell's, and is positive where its positive end is on top. Bader's charges are from VASP's smooth valence density, in basins that critic2 found, and in tests lay up to 0.23 e from those of our DFT code (about 6% of Si's, and 10% of H's). ", "in_order": [{"state": "the surface before the step", "is": "a minimum", "bonded_neighbours_Å": {"Ga49": "As43 2.41, As59 2.42, As55 2.42"}, "bader_charges_e": {"Ga49": 0.65}, "gap_eV": {"r²SCAN+rVV10": 1.69, "HSE06-D3(BJ)": 2.03}, "band_edges_from_the_vacuum_eV": {"r²SCAN+rVV10": {"highest_filled": -5.54, "lowest_empty": -3.86}, "HSE06-D3(BJ)": {"highest_filled": -5.7, "lowest_empty": -3.67}}, "dipole_e_Å": 0.0}, {"state": "the arriving gas", "is": "a molecule of XeF₂", "lengths_Å": {"F62–Xe61": 2.0}, "bonded_neighbours_Å": {"Xe61": "F63 2.00, F62 2.00", "F62": "Xe61 2.00"}, "bader_charges_e": {"Xe61": 1.2, "F62": -0.6}, "homo_lumo_gap_eV": {"r²SCAN+rVV10": 4.63, "HSE06-D3(BJ)": 5.95}}, {"state": "the path's start", "is": "no minimum, but the point from which DFT's free relaxation began, as the potential's search placed it", "energy_eV": -0.19, "lengths_Å": {"F62–Xe61": 2.01, "Ga49–F62": 3.45}}, {"state": "the path's end", "is": "a minimum", "energy_eV": -4.52, "lengths_Å": {"F62–Xe61": 5.43, "Ga49–F62": 1.78}, "bonded_neighbours_Å": {"Ga49": "F62 1.78, As59 2.42, As43 2.46, As55 2.53", "Xe61": "none", "F62": "Ga49 1.78"}, "bader_charges_e": {"Ga49": 1.07, "Xe61": 0.04, "F62": -0.74, "sum over the atoms from the gas": -1.45}, "moments_muB": {"cell": 0.0, "As55": -0.63, "As56": 0.12}, "gap_eV": {"r²SCAN+rVV10": 0.09, "HSE06-D3(BJ)": 0.14}, "dipole_e_Å": -0.39, "other_bonds_since_the_reactants": "Ga52–F63 formed, and Xe61–F63 parted"}]}, "structures": {"about": "Positions in Å of the reacting groups and the atoms that hold them, with the vacuum along +z. The minima and saddles are r²SCAN+rVV10's. The slab is periodic in its plane, so two bonded atoms may be printed a cell apart.", "the path's start": "As43 3.99 -1.42 12.25; Ga49 3.99 0.39 13.86; Ga52 7.98 6.05 13.81; As55 5.99 1.60 14.49; As59 1.99 1.60 14.49; Xe61 3.91 1.68 18.71; F62 3.90 0.24 17.31; F63 3.90 3.10 20.13", "the path's end": "As43 4.00 -1.41 12.21; Ga49 3.74 0.02 14.20; Ga52 7.94 5.77 14.19; As55 5.93 1.26 14.12; As59 1.94 1.61 14.49; Xe61 4.40 4.18 16.59; F62 3.85 -1.13 15.56; F63 7.85 4.56 15.52"}, "run_times": ["search for the step's paths with the learned potential PET-MAD and D3(BJ) (63 atoms): 892 s on 16 vCPUs (AMD EPYC).", "starts for a second search with the learned potential PET-MAD and D3(BJ) (63 atoms): 145 s on 8 vCPUs (Intel Xeon).", "searches for saddles and their ends with a learned potential, and not DFT (63 atoms): 61 s on one shared H100.", "single points on a second search's paths with the learned potential PET-MAD and D3(BJ) (63 atoms): 24 s on 4 vCPUs (AMD EPYC).", "r²SCAN+rVV10 relaxation in VASP, with the learned potential PET-MAD choosing the steps, 7 runs (60 to 63 atoms): 953 to 6,706 s each on 32 vCPUs (AMD EPYC, Intel Xeon).", "r²SCAN+rVV10 single point in VASP, after a rough start in RPBE, 11 runs (60 to 63 atoms): 499 to 10,398 s each on 32 vCPUs (AMD EPYC, Intel Xeon).", "r²SCAN+rVV10 relaxation of a molecule in VASP, with the learned potential PET-MAD choosing the steps (3 atoms): 250 s on 8 vCPUs (AMD EPYC).", "r²SCAN+rVV10 single point of a molecule in VASP, after a rough start in RPBE (3 atoms): 128 s on 8 vCPUs (AMD EPYC).", "r²SCAN+rVV10 search for saddles and their ends in VASP, with the learned potential PET-MAD choosing the steps, 2 runs (63 atoms): 5,079 to 47,690 s each on 32 vCPUs (AMD EPYC, Intel Xeon).", "rev-vdW-DF2 single point in VASP, after a rough start in RPBE, 3 runs (60 to 63 atoms): 267 to 799 s each on 32 vCPUs (Intel Xeon).", "RPBE single point in VASP, after a rough start in RPBE, 3 runs (60 to 63 atoms): 226 to 588 s each on 32 vCPUs (AMD EPYC, Intel Xeon).", "HSE06-D3(BJ) single point in VASP, after a rough start in RPBE, 3 runs (60 to 63 atoms): 2,326 to 40,873 s each on 32 vCPUs (AMD EPYC, Intel Xeon).", "rev-vdW-DF2 single point of a molecule in VASP, after a rough start in RPBE (3 atoms): 49 s on 8 vCPUs (AMD EPYC).", "RPBE single point of a molecule in VASP, after a rough start in RPBE (3 atoms): 28 s on 8 vCPUs (AMD EPYC).", "HSE06-D3(BJ) single point of a molecule in VASP, after a rough start in RPBE (3 atoms): 43 s on 8 vCPUs (AMD EPYC).", "r²SCAN+rVV10 force constants by finite differences in VASP, 2 runs (60 to 63 atoms): 7,523 to 19,703 s each on 32 vCPUs (AMD EPYC).", "r²SCAN+rVV10 force constants by finite differences in VASP (3 atoms): 507 s on 8 vCPUs (AMD EPYC)."]}